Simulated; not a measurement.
{"formula": "BaAu2Se2", "space_group": "I4_1/amd", "property": "surface energy and band edges", "of": {"face": "(1 0 3)", "termination": "half a plane of Au, with Se at 0.37 Å beneath it as cut"}, "method": {"name": "r²SCAN+rVV10 on a slab, with HSE06 for the band edges that are marked so", "program": "dft", "known_error": "In our tests on ten faces, ionisation energies were on average 0.4 eV off in HSE06 and 0.8 in r²SCAN, and up to 1.1 and 1.7 too low (MgO), and seven faces' affinities 0.3 and 0.4 eV off on average, and up to 0.9 and 1.2; the surface energy is untested."}, "notes": ["The cut leaves half of one plane on each side, and a face that ends in a whole plane can have very different values.", "The cut breaks 7.7 Ba–Se (3.25 to 3.28 Å) and 1.3 Au–Se (2.43 Å) bonds per nm², for the two new faces together.", "The slab is bare and stoichiometric. A learned potential (PET-OMat) chose its cut and starting positions, from which r²SCAN+rVV10 relaxed it, with its middle held. A reconstruction may have been missed.", "The values leave out spin–orbit coupling.", "The remaining notes are on the crystal's structure and ground state.", "The gap in r²SCAN+rVV10 is typically 20 to 30% too narrow, by our tests."], "caution": "Some of these results are doubtful; see the notes after them.", "structure": {"origin_choice": 2, "cell": {"a": 6.562, "c": 13.436}, "sites": [["Ba", "4a", 0, 0.75, 0.125], ["Au", "8d", 0, 0, 0.5], ["Se", "8e", 0, 0.25, 0.1169]], "relaxed_in": "r²SCAN+rVV10", "starting_structure": "a calculated one, made by putting other elements into a structure from the Materials Project or the Crystallography Open Database and relaxing it with the learned potential PET-OMat", "slab": {"atoms": 100, "thickness_A": 18.5, "surface_cell": {"a": 12.36, "b": 13.12, "gamma": 74.6}}}, "values": {"surface_energy_J_per_m2": 0.46, "ionisation_energy_eV": 4.87, "electron_affinity_eV": 3.25, "ionisation_energy_hse06_eV": 5.25, "electron_affinity_hse06_eV": 3.01, "gap_at_face_eV": 1.62, "tensile_surface_stress_averaged_over_directions_N_per_m": 0.7, "outer_atoms_move_out_from_slab_middle_A": {"Au": -1.36}}, "ground_state": {"method": "r²SCAN+rVV10", "program": "dft", "energy_above_hull_meV_per_atom": 22, "magnetic_order": "none"}, "notes_on_the_results": {"notes": ["Relaxing forms new Au–Se bonds of 2.44 Å in place of severed ones.", "It moves Au atoms by up to 2.5 Å, so the values are of a face that has rearranged, and may no longer end as it was cut.", "The surface stress isn't converged with thickness: a thinner slab gives 0.4 N/m."]}, "run_times": {"this_property": ["The learned potential PET-OMat, first guess at the structure, which DFT may not use (10 atoms): 7 s on 4 vCPUs (AMD EPYC).", "The learned potential PET-OMat, screening and relaxations of candidate slabs, 3 runs (at most 128 atoms): from 59 s (1 face) to 5.6 min (12 faces) on 16 vCPUs, summing to 8.6 min.", "r²SCAN+rVV10 relaxation in a fixed cell, 8 runs (cell with vacuum): from 28 s (60 atoms, 4 k-points, 5 steps) to 4.8 min (100 atoms, 4 k-points, 7 steps) on 16 vCPUs, summing to 13 min.", "r²SCAN+rVV10 single point, 9 runs (cell with vacuum): from 22 s (40 atoms, 9 k-points) to 2.3 min (100 atoms, 4 k-points) on 16 vCPUs, summing to 6.7 min.", "r²SCAN+rVV10 single point, 7 runs: from 14 s (10 atoms, 54 k-points) to 67 s (40 atoms, 4 k-points, cell with vacuum) on 4 vCPUs (Intel Xeon), summing to 5.0 min.", "r²SCAN+rVV10 single point with band energies, 4 runs (cell with vacuum): from 89 s (30 atoms, 25 k-points, bands at 16 k-points) to 8.6 min (100 atoms, 4 k-points, bands at 14 k-points) on 16 vCPUs (Intel Xeon), summing to 15 min.", "r²SCAN+rVV10 single point with band energies (10 atoms, 32 k-points, bands at 1 k-point): 10 s on 4 vCPUs (Intel Xeon).", "HSE06 single point, 5 runs: from 8 s (10 atoms, 32 k-points) to 5.5 min (40 atoms, 4 k-points, cell with vacuum) on 16 vCPUs, summing to 9.9 min.", "Together these used 15 vCPU-hours.", "These runs were for 4 cuts of its faces together."]}}